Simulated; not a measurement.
{"formula": "NaCdF3", "space_group": "R3c", "property": "band gap", "method": {"name": "HSE06, without phonons or spin–orbit coupling, but for the values that name the coupling", "program": "dft"}, "values": {"band_gap_eV": 5.59, "gap_type": "direct", "valence_top_at": "Γ", "conduction_bottom_at": "Γ", "least_direct_gap_eV": 5.59, "band_gap_with_spin_orbit_eV": 5.57}, "structure": {"cell": {"a": 5.727, "c": 14.995}, "sites": [["Na", "6a", 0, 0, 0], ["Cd", "6a", 0, 0, 0.211], ["F", "18b", 0.0444, 0.3642, 0.2764]], "relaxed_in": "r²SCAN", "starting_structure": "a calculated one from the Materials Project"}, "ground_state": {"method": "r²SCAN", "program": "dft", "energy_above_hull_meV_per_atom": 20, "band_gap_eV": 4.22, "magnetic_order": "none"}, "notes_on_the_results": {"notes": ["The gap with spin–orbit coupling is HSE06's, less the 0.02 eV that the coupling takes from the gap in r²SCAN on this structure."], "on_the_method": {"known_error": "In our tests on ten ionic halides to which it gave 4 to 6 eV, HSE06 was 1.1 to 2.6 eV narrower than the measured band gap."}}, "run_times": {"this_property": ["HSE06 single point with band energies (10 atoms, 50 k-points, bands at 2 k-points): 12 s on 16 vCPUs (AMD EPYC).", "r²SCAN+SOC single point with band energies (10 atoms, 4×4×4 k-mesh, with a search for the band edges over many further k-points): 20 s on 16 vCPUs (Intel Xeon).", "Together these used 8.5 vCPU-minutes.", "Of these, the runs added for a study of the band edges with spin–orbit coupling (methods run: r²SCAN+SOC) used 5.3 vCPU-minutes.", "A calculation may also rest on runs that weren't added for it."]}}